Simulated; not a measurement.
{"material": "monolayer WSSe (Se side down) on Y(0001)", "family": "contacts to monolayer semiconductors", "design": {"channel": "Se-down-WSSe", "contact": "Y", "face": null}, "system": "monolayer WSSe (Se side down) on Y(0001)", "channel": "WSSe (Se side down)", "contact": "Y", "contact_structure": "hcp", "contact_face": "(0001)", "method": "One unstrained sheet on a slab of the contact, relaxed in r²SCAN+rVV10 by our DFT code, with 0.1 eV of Gaussian smearing, from a structure that the learned potential PET-MAD had chosen and relaxed. The free sheet's HSE06 band edges, with spin–orbit shifts from r²SCAN in VASP, are placed by the electrostatic potential at the sheet's innermost atoms. The values are the cells' weighted mean.", "check_against_measurements": {"summary": "Against published spectra of 18 monolayers on clean conductors (such as those of Bruix et al.), hole barriers were 0.20 eV off (root mean square, and 0.64 at worst), and the change from one channel to another 0.13 eV off, while three monolayer transistors' electron barriers (Xing et al. and Liu et al.) were 0.16 to 0.63 eV under the calculated ones. The change from one contact to another is much less sure: in those spectra it was 0.23 eV off, no better than predicting no change (0.20), and in devices, mostly of thicker flakes that were calculated as one sheet, it was 0.34 eV off against 0.42, a gain that rests on one laboratory's series, with only 5 of 14 large calculated changes measured at half their size or more. One more measured contact gave no result, as its relaxation didn't settle. A later comparison, with one spectrum each of MoSSe, WSSe, PtTe₂, phosphorene, arsenene and PbI₂ (such as that of Sakano et al.), was worse: their hole barriers were 0.38 eV off (0.73 for phosphorene), and a change of channel 0.41 eV, against 0.73 for predicting none. Beyond those, only the dichalcogenides of Mo and W, PtSe₂, InSe and GaSe were compared. The other properties, the metallic compounds and most of the other contacts weren't.", "properties": {"electron barrier": {"bar": "missed, with an error of 0.23 eV in a change of contact in spectra, against 0.20 for predicting no change, though it met the bar in devices and, over all the spectra, for a change of channel", "least_change_taken_as_resolved": "0.45 eV"}, "hole barrier": {"bar": "missed, with an error of 0.23 eV in a change of contact in spectra, against 0.20 for predicting no change, though it met the bar in devices and, over all the spectra, for a change of channel", "least_change_taken_as_resolved": "0.45 eV"}}, "failed": {"a barrier's change between two contacts, against spectra": "an error in a change of 0.23 eV, against a bar of 0.40 and 0.20 for predicting no change, though it beat that against devices"}}, "limits": "This is an ideal, clean and static contact to an undoped sheet, unlike a metal that is evaporated straight onto one. The free sheet's edges are moved rigidly, which leaves out the contact's screening of the gap and the mixing of their states. Barriers read from transistors can be far lower. Only pure Fe, Co and Ni have spin, and no charge density wave is looked for, though a contact's free top layer can relax into one. The sheet can shift one thin slab's work function by up to about 0.3 eV.", "notes": ["its edges are moved with the potential at its middle, so once carriers enter a band that lies on one side, the barriers can be off by about 0.3 eV"], "caution": "Some of these results are doubtful; see the notes after them.", "definitions": "The electron barrier is the sheet's conduction edge less the Fermi level, and the hole barrier the Fermi level less its valence edge. The spacing is between the two facing planes of atoms. The work of separation parts the two without letting either relax.", "free_sheet": {"structure": "Janus 2H", "lattice_A": [3.233, 3.233], "ionisation_energy_eV": 5.216, "electron_affinity_eV": 3.286}, "values": {"electron_barrier_eV": 0.638, "hole_barrier_eV": 1.292, "work_function_of_slab_underside_eV": 3.333, "vacuum_level_change_on_adding_sheet_eV": 1.312, "rigid_work_of_separation_J_per_m2": 1.31, "spacing_between_outer_planes_A": 2.542}, "cells": [{"contact_thickness": "4 planes", "contact_strains": [-0.0007, -0.0007], "area_A2": 81.47, "weight": 0.5, "values": {"electron_barrier_eV": 0.64, "hole_barrier_eV": 1.29, "work_function_of_slab_underside_eV": 3.333, "vacuum_level_change_on_adding_sheet_eV": 1.312, "rigid_work_of_separation_J_per_m2": 1.306, "spacing_between_outer_planes_A": 2.541}, "largest_force_eV_per_A": 0.024, "structure_from_learned_potential": {"cell_A": [[9.699, 0.0, 0.0], [-4.849, 8.4, 0.0], [0.0, 0.0, 28.257]], "symbols": ["W", "S", "Se", "W", "S", "Se", "W", "S", "Se", "W", "S", "Se", "W", "S", "Se", "W", "S", "Se", "W", "S", "Se", "W", "S", "Se", "W", "S", "Se", "Y", "Y", "Y", "Y", "Y", "Y", "Y", "Y", "Y", "Y", "Y", "Y", "Y", "Y", "Y", "Y", "Y", "Y", "Y", "Y", "Y", "Y", "Y", "Y", "Y", "Y", "Y", "Y"], "positions_A": [[5.529, 4.545, 19.681], [5.538, 6.412, 21.209], [5.537, 6.414, 17.891], [3.926, 7.356, 19.68], [3.886, 9.224, 21.214], [3.924, 9.232, 17.972], [2.283, 10.156, 19.65], [2.29, 12.002, 21.217], [2.312, 12.077, 17.977], [8.779, 4.552, 19.708], [8.797, 6.436, 21.216], [8.786, 6.402, 17.974], [7.161, 7.336, 19.68], [7.169, 9.202, 21.216], [7.099, 9.187, 17.978], [5.529, 10.15, 19.707], [5.538, 12.012, 21.257], [5.538, 12.013, 18.024], [12.006, 4.536, 19.708], [12.005, 6.43, 21.218], [12.054, 6.377, 17.982], [10.408, 7.359, 19.652], [10.388, 9.212, 21.172], [10.388, 9.212, 17.78], [8.774, 10.12, 19.65], [8.78, 11.976, 21.215], [8.755, 12.006, 17.976], [0.066, 0.004, 15.353], [3.518, 1.281, 15.433], [0.697, 3.602, 15.187], [-2.103, 5.942, 15.349], [6.977, 2.316, 15.441], [4.125, 4.852, 15.347], [1.294, 7.205, 15.432], [-0.693, 2.0, 12.611], [2.771, 3.2, 12.611], [0.0, 5.6, 12.611], [-2.771, 8.0, 12.611], [6.235, 4.4, 12.611], [3.464, 6.8, 12.611], [5.542, 0.8, 12.611], [0.0, 0.0, 9.736], [3.464, 1.2, 9.736], [0.693, 3.6, 9.736], [-2.078, 6.0, 9.736], [6.928, 2.4, 9.736], [4.157, 4.8, 9.736], [1.386, 7.2, 9.736], [-0.693, 2.0, 7.0], [2.771, 3.2, 7.0], [0.0, 5.6, 7.0], [-2.771, 8.0, 7.0], [6.235, 4.4, 7.0], [3.464, 6.8, 7.0], [5.542, 0.8, 7.0]]}, "structure_after_dft": {"cell_A": [[9.699, 0.0, 0.0], [-4.849, 8.4, 0.0], [0.0, 0.0, 28.257]], "symbols": ["W", "S", "Se", "W", "S", "Se", "W", "S", "Se", "W", "S", "Se", "W", "S", "Se", "W", "S", "Se", "W", "S", "Se", "W", "S", "Se", "W", "S", "Se", "Y", "Y", "Y", "Y", "Y", "Y", "Y", "Y", "Y", "Y", "Y", "Y", "Y", "Y", "Y", "Y", "Y", "Y", "Y", "Y", "Y", "Y", "Y", "Y", "Y", "Y", "Y", "Y"], "positions_A": [[5.538, 4.545, 19.715], [5.544, 6.42, 21.225], [5.545, 6.42, 17.913], [3.923, 7.363, 19.716], [3.888, 9.229, 21.233], [3.93, 9.248, 17.958], [2.302, 10.177, 19.674], [2.291, 12.011, 21.241], [2.319, 12.1, 17.955], [8.769, 4.56, 19.746], [8.804, 6.449, 21.235], [8.8, 6.405, 17.961], [7.171, 7.352, 19.716], [7.178, 9.206, 21.243], [7.09, 9.188, 17.96], [5.542, 10.142, 19.746], [5.544, 12.019, 21.276], [5.544, 12.02, 18.064], [12.021, 4.556, 19.747], [12.014, 6.442, 21.243], [12.075, 6.373, 17.959], [10.419, 7.347, 19.677], [10.396, 9.219, 21.18], [10.392, 9.218, 17.845], [8.762, 10.134, 19.678], [8.79, 11.982, 21.236], [8.752, 12.005, 17.963], [0.116, 0.008, 15.382], [3.557, 1.37, 15.502], [0.697, 3.598, 15.222], [-2.125, 5.891, 15.382], [7.032, 2.238, 15.513], [4.09, 4.898, 15.378], [1.195, 7.199, 15.504], [-0.693, 2.0, 12.606], [2.771, 3.2, 12.606], [0.0, 5.6, 12.606], [-2.771, 8.0, 12.606], [6.235, 4.4, 12.606], [3.464, 6.8, 12.606], [5.542, 0.8, 12.606], [0.0, 0.0, 9.74], [3.464, 1.2, 9.74], [0.693, 3.6, 9.74], [-2.078, 6.0, 9.74], [6.928, 2.4, 9.74], [4.157, 4.8, 9.74], [1.386, 7.2, 9.74], [-0.693, 2.0, 6.939], [2.771, 3.2, 6.939], [0.0, 5.6, 6.939], [-2.771, 8.0, 6.939], [6.235, 4.4, 6.939], [3.464, 6.8, 6.939], [5.542, 0.8, 6.939]]}}, {"contact_thickness": "5 planes", "contact_strains": [-0.0007, -0.0007], "area_A2": 81.47, "weight": 0.5, "values": {"electron_barrier_eV": 0.637, "hole_barrier_eV": 1.293, "work_function_of_slab_underside_eV": 3.332, "vacuum_level_change_on_adding_sheet_eV": 1.312, "rigid_work_of_separation_J_per_m2": 1.315, "spacing_between_outer_planes_A": 2.543}, "largest_force_eV_per_A": 0.025, "structure_from_learned_potential": {"cell_A": [[9.699, 0.0, 0.0], [-4.849, 8.4, 0.0], [0.0, 0.0, 31.111]], "symbols": ["W", "S", "Se", "W", "S", "Se", "W", "S", "Se", "W", "S", "Se", "W", "S", "Se", "W", "S", "Se", "W", "S", "Se", "W", "S", "Se", "W", "S", "Se", "Y", "Y", "Y", "Y", "Y", "Y", "Y", "Y", "Y", "Y", "Y", "Y", "Y", "Y", "Y", "Y", "Y", "Y", "Y", "Y", "Y", "Y", "Y", "Y", "Y", "Y", "Y", "Y", "Y", "Y", "Y", "Y", "Y", "Y", "Y"], "positions_A": [[5.52, 4.545, 22.536], [5.529, 6.412, 24.065], [5.529, 6.414, 20.748], [3.917, 7.356, 22.535], [3.878, 9.224, 24.07], [3.916, 9.231, 20.826], [2.274, 10.155, 22.504], [2.281, 12.002, 24.071], [2.303, 12.077, 20.832], [8.77, 4.552, 22.563], [8.789, 6.436, 24.072], [8.777, 6.403, 20.83], [7.152, 7.337, 22.536], [7.161, 9.203, 24.07], [7.09, 9.187, 20.833], [5.521, 10.15, 22.561], [5.53, 12.012, 24.111], [5.53, 12.013, 20.88], [11.997, 4.536, 22.563], [11.996, 6.43, 24.073], [12.045, 6.378, 20.837], [10.399, 7.36, 22.507], [10.38, 9.212, 24.027], [10.381, 9.212, 20.634], [8.766, 10.12, 22.505], [8.771, 11.975, 24.07], [8.746, 12.006, 20.83], [0.068, 0.006, 18.21], [3.52, 1.285, 18.291], [0.698, 3.604, 18.043], [-2.102, 5.941, 18.203], [6.978, 2.314, 18.297], [4.126, 4.854, 18.202], [1.295, 7.206, 18.285], [-0.693, 2.0, 15.467], [2.771, 3.2, 15.467], [0.0, 5.6, 15.467], [-2.771, 8.0, 15.467], [6.235, 4.4, 15.467], [3.464, 6.8, 15.467], [5.542, 0.8, 15.467], [0.0, 0.0, 12.594], [3.464, 1.2, 12.594], [0.693, 3.6, 12.594], [-2.078, 6.0, 12.594], [6.928, 2.4, 12.594], [4.157, 4.8, 12.594], [1.386, 7.2, 12.594], [-0.693, 2.0, 9.734], [2.771, 3.2, 9.734], [0.0, 5.6, 9.734], [-2.771, 8.0, 9.734], [6.235, 4.4, 9.734], [3.464, 6.8, 9.734], [5.542, 0.8, 9.734], [0.0, 0.0, 7.0], [3.464, 1.2, 7.0], [0.693, 3.6, 7.0], [-2.078, 6.0, 7.0], [6.928, 2.4, 7.0], [4.157, 4.8, 7.0], [1.386, 7.2, 7.0]]}, "structure_after_dft": {"cell_A": [[9.699, 0.0, 0.0], [-4.849, 8.4, 0.0], [0.0, 0.0, 31.111]], "symbols": ["W", "S", "Se", "W", "S", "Se", "W", "S", "Se", "W", "S", "Se", "W", "S", "Se", "W", "S", "Se", "W", "S", "Se", "W", "S", "Se", "W", "S", "Se", "Y", "Y", "Y", "Y", "Y", "Y", "Y", "Y", "Y", "Y", "Y", "Y", "Y", "Y", "Y", "Y", "Y", "Y", "Y", "Y", "Y", "Y", "Y", "Y", "Y", "Y", "Y", "Y", "Y", "Y", "Y", "Y", "Y", "Y", "Y"], "positions_A": [[5.53, 4.544, 22.563], [5.536, 6.42, 24.072], [5.536, 6.42, 20.759], [3.914, 7.362, 22.564], [3.88, 9.228, 24.081], [3.923, 9.247, 20.806], [2.295, 10.177, 22.522], [2.282, 12.01, 24.09], [2.312, 12.099, 20.804], [8.76, 4.56, 22.596], [8.794, 6.449, 24.084], [8.792, 6.406, 20.811], [7.163, 7.353, 22.564], [7.17, 9.206, 24.092], [7.082, 9.189, 20.808], [5.535, 10.141, 22.595], [5.536, 12.019, 24.125], [5.536, 12.02, 20.913], [12.013, 4.557, 22.596], [12.006, 6.442, 24.093], [12.065, 6.373, 20.809], [10.41, 7.347, 22.526], [10.387, 9.22, 24.028], [10.385, 9.217, 20.694], [8.754, 10.135, 22.526], [8.782, 11.982, 24.084], [8.744, 12.006, 20.811], [0.112, 0.008, 18.231], [3.554, 1.366, 18.349], [0.698, 3.599, 18.072], [-2.125, 5.893, 18.229], [7.028, 2.241, 18.359], [4.093, 4.895, 18.226], [1.199, 7.2, 18.346], [-0.693, 2.0, 15.462], [2.771, 3.2, 15.462], [0.0, 5.6, 15.462], [-2.771, 8.0, 15.462], [6.235, 4.4, 15.462], [3.464, 6.8, 15.462], [5.542, 0.8, 15.462], [0.0, 0.0, 12.612], [3.464, 1.2, 12.612], [0.693, 3.6, 12.612], [-2.078, 6.0, 12.612], [6.928, 2.4, 12.612], [4.157, 4.8, 12.612], [1.386, 7.2, 12.612], [-0.693, 2.0, 9.741], [2.771, 3.2, 9.741], [0.0, 5.6, 9.741], [-2.771, 8.0, 9.741], [6.235, 4.4, 9.741], [3.464, 6.8, 9.741], [5.542, 0.8, 9.741], [0.0, 0.0, 6.954], [3.464, 1.2, 6.954], [0.693, 3.6, 6.954], [-2.078, 6.0, 6.954], [6.928, 2.4, 6.954], [4.157, 4.8, 6.954], [1.386, 7.2, 6.954]]}}], "notes_on_the_results": {"notes": ["the sheet is polar, so its ionisation energy and affinity are those of the side that faces the contact; on the free sheet's far side the vacuum level differs from that side's by +0.71 eV, in r²SCAN", "the sheet is chemically bound, by over 1 J/m², so mixed states may lie in its gap, and the barriers only say where the free sheet's edges would lie"]}, "run_times": ["starting structure from the learned potential PET-MAD, 2 runs (55 to 62 atoms): 30 to 31 s each on 16 vCPUs (Intel Xeon).", "r²SCAN+rVV10 relaxation in our DFT code, 2 runs (55 to 62 atoms): 146 to 220 s each on 16 vCPUs (AMD EPYC).", "r²SCAN+rVV10 single point in our DFT code, 2 runs (55 to 62 atoms): 197 to 230 s each on 16 vCPUs (AMD EPYC).", "r²SCAN+rVV10 single points on the whole and its two parts in our DFT code, 2 runs (55 to 62 atoms): 138 to 196 s each on 16 vCPUs (AMD EPYC)."]}